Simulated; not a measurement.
{"formula": "Y3NiIn3Ge2", "space_group": "P-62m", "property": "orbital make-up of the electronic states", "method": {"name": "r²SCAN, with Löwdin's projections of the states", "program": "our DFT code", "known_error": "In our tests on 61 crystals, our DFT code and VASP agreed within 0.05 eV on a centre and 1 point on a share nine times in ten, but another choice of orbitals often changes a share by 10 to 60% of itself, and typically moves a centre by 0.1 eV, or by 0.3 for an early metal's d and 0.7 for a metal's p."}, "notes": ["Our DFT code projects the states on free atoms' orbitals, made orthogonal by Löwdin's method, and our own script averages over energy, so counts and shares are approximate.", "A shell's centre is the mean energy of the middle 80% of its filled states, over all its element's atoms, and its marks are the means around their 10% and 90% points. Its count includes its share of the bonds, so a formally empty shell has one too.", "Energies are from the Fermi level, and states are counted down to −12 eV, or −17 for Y 4d, In 5s, In 5p, Ge 4s and Ge 4p. A shell may have gaps between its marks, so its centre is a mean and needn't be a level. Weight in a distant band can pull a mark far out, and the centre too.", "Densities of states are of both spins, and are converged to about 5%, except beside narrow peaks and in dips. Those at the Fermi level are averaged over about 0.1 eV, so beside a steep edge they take in its tail.", "The rest of the states lies in shells that aren't named, such as most elements' outer s, or in no orbital, as between the atoms. Most metals' empty p shells aren't projected on, so their neighbours' counts and shares take in part of that weight.", "The d shell of Y is wide enough to take in part of the neighbours' states, so its weight in the filled states and at the Fermi level can be too high.", "These states are calculated without spin–orbit coupling, which would split In 5p."], "caution": "The crystal's structure or ground state is in some doubt; see the notes after the results.", "values": {"filled_shells": {"Y 4d": {"electrons_per_atom": 2.1, "centre_eV": -2.56, "lower_mark_eV": -7.3, "upper_mark_eV": -0.4}, "Ni 3d": {"electrons_per_atom": 8.9, "centre_eV": -2.05, "lower_mark_eV": -2.8, "upper_mark_eV": -1.3}, "In 5s": {"electrons_per_atom": 1.1, "centre_eV": -6.36, "lower_mark_eV": -9.6, "upper_mark_eV": -2.3}, "In 5p": {"electrons_per_atom": 2.2, "centre_eV": -3.52, "lower_mark_eV": -8.4, "upper_mark_eV": -1.0}, "Ge 4s": {"electrons_per_atom": 1.3, "centre_eV": -8.99, "lower_mark_eV": -10.3, "upper_mark_eV": -4.5}, "Ge 4p": {"electrons_per_atom": 3.0, "centre_eV": -2.97, "lower_mark_eV": -6.0, "upper_mark_eV": -1.4}}, "states_at_the_fermi_level_per_eV_per_atom": 0.49, "mean_states_per_eV_per_atom_in_ranges_from_the_fermi_level": {"−1.5 to 0 eV": 0.39, "−0.3 to 0 eV": 0.49, "0 to 0.3 eV": 0.55, "0 to 1.5 eV": 0.56}, "shares_at_the_fermi_level_percent": {"Y 4d": 45, "Ni 3d": 18, "In 5p": 17, "Ge 4p": 10, "In 5s": 5, "Ge 4s": 2, "the rest": 4}, "states_at_the_fermi_level_per_eV_per_atom_of_its_element": {"Y 4d": 0.66, "Ni 3d": 0.79, "In 5s": 0.071, "In 5p": 0.24, "Ge 4s": 0.042, "Ge 4p": 0.21}}, "structure": {"cell": {"a": 7.295, "c": 4.221}, "sites": [["Y", "3f", 0.4018, 0, 0], ["Ni", "1a", 0, 0, 0], ["In", "3g", 0.7621, 0, 0.5], ["Ge", "2d", "1/3", "2/3", 0.5]], "relaxed_in": "r²SCAN", "starting_structure": "a calculated one from the Alexandria database"}, "ground_state": {"method": "r²SCAN", "program": "our DFT code", "energy_above_hull_meV_per_atom": 31, "magnetic_order": "antiferromagnetic", "kind_of_order_is_decided_in_this_method": false}, "notes_on_the_results": {"notes": ["Within 1.5 eV of the Fermi level the density of states, per eV and atom and averaged over about 0.1 eV, is highest (0.83) at the lower end of that range. Within 1.5 eV of the Fermi level it is lowest (0.17) at −0.65 eV.", "The remaining notes are on the crystal's structure and ground state.", "The magnetic order is undecided, since the lowest states are too close to rank with confidence. Only some starts reach its moments, and DFT often gives such a metal moments that the real one lacks, so this one's may not be real."]}, "run_times": {"this_property": ["Our DFT code, r²SCAN single point with density of states, 2 runs (18 atoms, 864-point k-mesh for the density of states, spin-polarised): 2.9 min (135 k-points) and 5.1 min (520 k-points) on 16 vCPUs (AMD EPYC)."]}}